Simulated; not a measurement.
{"formula": "PtHg", "space_group": "P4/mmm", "property": "sound speeds, the Debye temperature, and rough estimates of the thermal conductivity", "method": {"name": "Christoffel's equation for sound, starting from the crystal as relaxed in optB86b-vdW", "program": "VASP 6.6.1", "run_in": "optB86b-vdW", "by_quantity": ["Debye temperature, longitudinal speed of sound, transverse speed of sound: optB86b-vdW, from the elastic constants"], "in_general": "The elastic constants, from strained cells in the ground state's own method, give the speeds and the Debye temperature. Cahill's model gives the conductivity of a glass, and Slack's formula a rough one for the crystal, with no scattering calculated and the anharmonicity guessed from Poisson's ratio. In our test on 51 measured crystals, with r²SCAN's elastic constants, Slack's was typically off by a factor of 2.6, either way. The ground state's own program gives the stresses. Our own scripts fit the elastic constants to them, and apply the published formulas."}, "values": {"longitudinal_sound_speed_of_a_polycrystal_in_km/s": 3.36, "shear_sound_speed_of_a_polycrystal_in_km/s": 1.4, "Debye_mean_of_the_sound_speeds_in_km/s": 1.58, "highest_sound_speed_in_any_direction_in_km/s": 3.51, "lowest_sound_speed_in_any_direction_in_km/s": 1.14, "acoustic_impedance_of_a_polycrystal_in_MRayl": 62.6, "Debye_temperature_from_the_elastic_constants_in_K": 180, "least_lattice_thermal_conductivity_at_300_K_by_Cahill's_model_in_W/(m_K)": 0.49, "lattice_thermal_conductivity_at_300_K_by_Slack's_formula_in_W/(m_K)": null}, "structure": {"cell": {"a": 2.997, "c": 3.926}, "sites": [["Pt", "1a", 0, 0, 0], ["Hg", "1d", 0.5, 0.5, 0.5]], "relaxed_in": "optB86b-vdW", "starting_structure": "a measured one from the Crystallography Open Database"}, "notes_on_the_results": {"notes": ["Sound, from the elastic constants by VASP's optB86b-vdW: in a polycrystal 3.36 km/s lengthwise and 1.40 in shear, from a bulk modulus of 162 GPa, a shear modulus of 36.6 GPa and a density of 18.63 g/cm³. Its acoustic impedance is 62.6 MRayl.", "The three waves' speeds in km/s are 3.51, 1.47 and 1.14 along a; 3.28, 1.47 and 1.47 along c. Over all directions they range from 1.14 to 3.51.", "Debye temperature: 180 K, from a mean speed of 1.58 km/s, which is over the single crystal's directions and weights the slowest waves most.", "Cahill's model gives 0.49 W/(m K) at 300 K for the conductivity that its lattice would have as a glass, which is roughly the least that it could have.", "In optB86b-vdW it is a metal, whose electrons carry and scatter heat, so Slack's estimate is left out."]}, "run_times": {"this_calculation": ["The learned potential PET-OMat, finite-difference Hessian to precondition DFT's relaxation, 4 runs (2 atoms): 1 s each on 4 vCPUs (Intel Xeon), summing to 4 s.", "VASP, optB86b-vdW relaxation in a fixed cell for the elastic constants, 4 runs (2 atoms, 15,309 k-points, 1 step): 3.2 to 21 min each on 16 vCPUs, summing to 47 min.", "Together these used 13 vCPU-hours."]}}